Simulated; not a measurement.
{"formula": "Fe4Rh4Pt5", "space_group": "I4/m", "property": "magnetocrystalline anisotropy and orbital moments", "method": {"name": "r²SCAN with spin–orbit coupling, in the projected form, by second variation, summed by tetrahedra, without the spins' canting", "program": "dft", "known_error": "On 20 ferromagnetic metals in our tests, given their measured structures and orders, it had the measured easy direction for 16 and the anisotropy constant within a factor of two for 10, but another order can reverse its sign. r²SCAN has no unique form for spins that can tilt. On 60 random magnets with small cells, in the DFT code but with smearing, older PAW data and coarser k-meshes, the spin–orbit part in its multicollinear form, which we trust less, differed from the projected form's by a median of 21%, and had the other sign for 6."}, "notes": ["With so heavy an element, second variation can be a third off a self-consistent result.", "The anisotropy is for 0 K, and includes the dipolar energy. We haven't tested the orbital moments against measurements.", "An element's sites are numbered as they come in the structure.", "The remaining notes are on the crystal's structure and ground state.", "r²SCAN puts the magnetic metals Cr, Fe and Co too low in energy beside many of their compounds, so one that has been made can seem unstable, most of all where that element is among its competing phases.", "The magnetic orders were compared without spin–orbit coupling, which is strong on Rh, and can change which is lowest.", "r²SCAN can give a metal moments that are too large, or that the real one lacks, and can choose the wrong order."], "caution": "The crystal's structure or ground state is in some doubt; see the notes after the results.", "structure": {"cell": {"a": 9.74, "c": 3.874}, "sites": [["Fe", "8h", 0.1435, 0.2342, 0], ["Rh", "8h", 0.0842, 0.614, 0], ["Pt", "2a", 0, 0, 0], ["Pt", "8h", 0.306, 0.4472, 0]], "relaxed_in": "r²SCAN", "starting_structure": "a calculated one from the Alexandria database"}, "values": {"anisotropy_constant_MJ_per_m3": -4.57, "anisotropy_energy_meV_per_magnetic_atom": -1.3, "easy_plane_at_right_angles_to": "c", "direction_is_clear_of_the_k_point_error": true, "field_that_turns_it_out_of_the_plane_T": 9.9, "spin_magnetisation_T": 1.16, "orbital_moments_μB": {"spins along c": {"Fe": 0.073, "Rh": 0.045, "Pt1": 0.07, "Pt2": 0.086}, "spins along a": {"Fe": 0.068, "Rh": 0.042, "Pt1": 0.071, "Pt2": 0.081}}}, "ground_state": {"method": "r²SCAN", "program": "dft", "energy_above_hull_meV_per_atom": 51, "magnetic_order": "ferromagnetic", "kind_of_order_is_decided_in_this_method": false}, "notes_on_the_results": {"notes": ["Spin–orbit coupling is added to the collinear state by second variation. In r²SCAN the spin moments within atomic spheres are Fe 3.42, Rh 0.79, Pt1 0.36, Pt2 0.41 μB. The magnetic atoms are taken to be those of Fe.", "The spins lie in the plane at right angles to c. Along c they cost 1.31 meV per magnetic atom more, so K = −4.57 MJ/m³, to within about 0.17 from the k-points and how they are summed.", "In meV per magnetic atom, the energy along a less that along c is made of −1.24 from spin–orbit coupling in second variation with smearing, −0.09 from removing the smearing and +0.01 from the dipolar fields between the atoms (without a sample's shape). Half the change in each element's spin–orbit energy is Fe +0.27, Rh −0.38, Pt −1.00. That splits what two elements cause together equally between them, and would add up to the first part if second order were exact.", "Orbital moments are means over a site's atoms, projected on orthogonalised (Löwdin) atomic orbitals, in second variation, and positive where parallel to the atom's spin.", "As a magnet it has no easy axis, and so no magnetic hardness.", "The dipolar part is summed over the spin density of the run without spin–orbit coupling. It leaves out each atom's field on itself, taking an atom to be all the points that lie nearest to it.", "In its projected form, r²SCAN sees the spin density only along the direction that is being tested, so a tilt of the spins away from that direction has no exchange field. Symmetry lets the spins cant when they lie along some of these directions. The projected form leaves out the energy of that canting, which can exceed the whole anisotropy, and reverse its sign.", "The finest k-mesh has 1,536 points. The directions' energies are summed on it by tetrahedra, which have no smearing but converge more slowly with the k-mesh. The density, the spin and orbital moments and the elements' shares have a Gaussian smearing of 0.1 eV. The PAW data and the cutoff, of 627 eV, are the defaults of the DFT code.", "The remaining notes are on the crystal's structure and ground state.", "The magnetic order is undecided, since the lowest states are too close to rank with confidence."]}, "run_times": {"this_property": ["r²SCAN single point (13 atoms, 192 k-points, spin-polarised): 23 s on 8 vCPUs (Intel Xeon).", "NumPy and SciPy, dipolar sum over the spin density: 5 s on 8 vCPUs (Intel Xeon).", "r²SCAN single point with force-theorem magnetic anisotropy, continued from the converged state (13 atoms, 192 k-points, 1,536-point k-mesh for the non-self-consistent bands, spin-polarised): 4.4 min on 8 vCPUs (Intel Xeon).", "Together these used 39 vCPU-minutes."]}}